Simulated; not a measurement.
{"property": "core-level binding energies and their shifts (XPS)", "surface": "bare amorphous InGaZnO₄", "species": "SiH2I2 (diiodosilane), adsorbed whole. Its Si is bonded to 1 O of the surface; 1 of its H is bonded to 1 Zn of the surface; 1 of its I is bonded to 1 Ga of the surface; 1 of its I is bonded to 1 In of the surface.", "structure_from": "r²SCAN+rVV10 in our DFT code relaxed it, after a search with a learned potential. It's the lowest structure found in which the adsorbate stays whole, but the search also met a lower product of a reaction. In that functional it lies at -1.75 eV from the clean slab and the free adsorbate.", "slab": "The slab was cut from a glass that the learned potential PET-MAD-S 1.6 quenched from the melt, and that r²SCAN+rVV10 relaxed to zero stress. Its lower part is held, and carries three split water molecules. That potential placed the water, and annealed the slab, and r²SCAN+rVV10 then chose among several forms. Here its cell has 51 O, 12 Zn, 12 In, 12 Ga, 8 H, Si and 2 I in all, on 1.16 nm², which makes 0.86 of the added species per nm². This is one patch of 1.2 nm² of one glass, whose sites differ from each other and from other patches'.", "definition": "A binding energy is the energy that takes one electron out of that atom's core shell, with the other electrons relaxed and the nuclei held, as in the main line of an X-ray photoelectron spectrum (XPS). It counts from the clean face's vacuum level, with the substrate's own lines held where they are on the clean face, as spectra are aligned in practice. A measured spectrum counts from the sample's Fermi level, and so lies several eV lower, so it's the distances between the lines here, the substrate's included, that compare with one. A shift is this line less the other, so that a positive one is a higher binding energy. Its initial-state part is the change in the depth of the shell's Kohn–Sham level without a hole, and its final-state part is the rest, which is negative where the hole is better screened. Satellites, multiplets and vibrations are left out.", "method": "Plane-wave PAW DFT in VASP 6.6.1, in r²SCAN, HSE06 and PBEsol, all on that one structure, with a cutoff of 450 eV, real-space projectors, Gaussian smearing of 0.05 eV, the Γ point, and the Coulomb kernel cut off across the vacuum. The PAW files are O, Zn, In_d, Ga_d, H, Si_GW and I. Each energy is the difference of two self-consistent total energies, with and without the hole (ΔSCF). The hole is spherical and has no spin, and the rest of the core is frozen. The runs have no spin. The electron leaves the slab. Our own classical correction turns the thin slab, with a hole in every cell, into a thick solid with one hole. It treats the hole as a charge in a layered dielectric (after Komsa and Pasquarello, Phys. Rev. Lett. 110, 095505, 2013), whose permittivity is the slab's own answer to a field in r²SCAN. With a hole the bands' fillings are held, with few or no empty bands, so VASP's warnings of too few bands and of their order are expected. The energy is minimised until a step gains under 3 meV, or for at most 16 steps (twice, if those still gain over 30), in PBEsol from the ground state's orbitals, and then in each other functional from the last one's. That aims at the state which grows out of the ground state, though where the hole pulls an empty level down, electrons can drift into it. Charges are Bader's, from critic2, and count the hole's own. They're only a rough guide to a shift, since a hole makes its atom's basin swell, and the border between two atoms of one element moves easily. So a species' gain of Bader electrons overstates what the hole draws from the slab, most of all where its atom is bonded to the surface. A bond here is a distance within about 0.4 Å of the sum of two covalent radii.", "scale": "The calculation gives only differences, so each functional is made to match one measured line of each element, which no shift depends on: Si 2p3/2 at 107.1 eV in SiH4 gas (our estimate from the 107.3 eV that Ozaki et al., 2016 give for Si 2p, which we take for the doublet's centre); I 3d5/2 at 627.56 eV in HI gas (as given by Beach, 1985); O 1s at 539.9 eV in H2O gas (as given by Ozaki et al., 2016); In 3d5/2 at 443.9 eV from the Fermi level in indium (as given by the X-Ray Data Booklet), with HSE06 made to match r²SCAN on InMe3 gas instead; Ga 2p3/2 at 1116.4 eV from the Fermi level in gallium (as given by the X-Ray Data Booklet), with HSE06 made to match r²SCAN on GaMe3 gas instead; Zn 2p3/2 at 1021.8 eV from the Fermi level in zinc (as given by the X-Ray Data Booklet), with HSE06 made to match r²SCAN on ZnMe2 gas instead. ", "known_errors": "Our lab check was on OH, water and small molecules on oxides, half of them on TiO₂. r²SCAN missed 14 measured shifts between two lines of one element in one sample by 0.30 eV on average, or 11% of their mean size (HSE06 by 0.31 eV and PBEsol by 0.29 eV), and by 1.1 at most, and had the right sign in 14 of the 14 of 0.2 eV or more. It missed 4 distances between lines of unlike elements by 0.34 eV on average, or 0.16% (HSE06 by 0.26 eV and PBEsol by 0.53 eV), and by 0.5 at most. That met our own marks. It had no case like this one, with such a species on this sort of substrate, so these values' errors may be larger. The scale of In, Ga and Zn is set in a metallic crystal, and carries over to other materials less well. On such scales r²SCAN's binding energies of gases were off from measurements by -0.1 to +0.1 eV for Sn, -1.2 to -0.3 eV for Ti, -1.1 to -0.3 eV for Cr, +0.3 to +0.4 eV for Fe and +0.2 to +0.9 eV for Co (at most 0.3%), and no other element was tested. A distance between such a line and another element's has that error too, and shifts between like compounds should be surer. On the molecules by which we chose the PAW files, r²SCAN's shifts differed on average from those of all-electron PySCF, whose whole core relaxes, by 0.18 eV for Si (7%; 6 molecules; 0.11 eV in the final-state part alone), 0.05 eV for I (1%; 3 molecules; 0.32 eV in the final-state part alone), 0.03 eV for O (2%; 8 molecules; 0.05 eV in the final-state part alone), 0.04 eV for In (2%; 3 molecules; 0.08 eV in the final-state part alone), 0.04 eV for Ga (2%; 4 molecules; 0.29 eV in the final-state part alone) and 0.14 eV for Zn (6%; 3 molecules; 0.29 eV in the final-state part alone). In tests on a few insulators and semiconductors, a line moved by 0.03 eV on average and 0.16 at most with the holes twice as far apart, at the same coverage (21 holes, in PBEsol); by 0.03 eV on average and 0.10 at most with a thicker slab (9 holes, in PBEsol); by 0.01 eV on average and 0.08 at most with a finer k-mesh (15 holes, in PBEsol); by 0.03 eV on average and 0.13 at most with a cutoff of 600 eV and exact projectors (9 holes, in r²SCAN). Between our thin slabs of one compound, the distance of the substrate's own lines from each other varies by up to about 0.4 eV (0.7 in SrTiO₃). No shift of a surface species from a free molecule was checked against measurements, and such a one also has the error of the face's vacuum level. The lines are for this coverage, and include the field of the species in the other cells. In three PBEsol tests outside metals, a quarter of the coverage moved a line by 0.14 to 0.37 eV, or 14 to 27% of the species' change to the vacuum level. A line also depends on its structure: bonds 0.02 Å shorter moved one molecule's Hf 4f by 0.22 eV.", "substrate": {"about": "Its own lines are of a hole on one atom near the clean slab's middle, which is only 5 Å under its outermost atoms, moved by their initial-state shifts to the mean of that element's atoms there.", "binding_energy_eV": {"In 3d5/2": {"r²SCAN": 450.38, "HSE06": 450.5, "PBEsol": 450.19}, "Ga 2p3/2": {"r²SCAN": 1123.01, "HSE06": 1123.15, "PBEsol": 1122.76}, "Zn 2p3/2": {"r²SCAN": 1027.16, "HSE06": 1027.3, "PBEsol": 1027.0}, "O 1s": {"r²SCAN": 536.04, "HSE06": 536.05, "PBEsol": 536.09}}, "standard_deviation_of_those_atoms'_levels_in_r²SCAN_eV": {"In": 0.25, "Ga": 0.2, "Zn": 0.23, "O": 0.27}, "electronic_permittivity_in_the_slab's_middle_in_r²SCAN": 4.2, "change_of_the_vacuum_level_from_the_clean_face's_in_r²SCAN_eV": -0.24}, "lines": [{"line": "Si 2p3/2", "atom": "Si1", "which_is": "Si in SiH2I2, bonded to 2 H and 2 I, and to O of the surface", "atoms_like_it_with_itself": 1, "bond_lengths_ang": {"H": [1.47, 1.64], "I": [2.55, 2.68], "surface O": [1.67]}, "height_over_the_clean_face's_outermost_heavy_atom_ang": 0.1, "binding_energy_eV": {"r²SCAN": 108.11, "HSE06": 108.28, "PBEsol": 107.92}, "shifts": [{"from": "free SiH2I2's Si bonded to 2 H and 2 I", "eV": {"r²SCAN": 0.09, "HSE06": 0.21, "PBEsol": -0.05}, "initial-state_part_in_r²SCAN_eV": 1.32, "final-state_part_in_r²SCAN_eV": -1.23}], "in_r²SCAN": {"bader_charge_without_and_with_the_hole_e": [2.49, 1.57], "species'_gain_of_bader_electrons_with_the_hole": 0.41, "correction_for_the_hole's_images_already_included_eV": 2.77}}, {"line": "I 3d5/2", "atom": "I2", "which_is": "I in SiH2I2, bonded to Si, and to Ga of the surface", "atoms_like_it_with_itself": 1, "bond_lengths_ang": {"Si": [2.68], "surface Ga": [2.87]}, "height_over_the_clean_face's_outermost_heavy_atom_ang": -0.3, "binding_energy_eV": {"r²SCAN": 625.52, "HSE06": 625.55, "PBEsol": 625.49}, "shifts": [{"from": "free SiH2I2's I bonded to Si", "eV": {"r²SCAN": -1.12, "HSE06": -1.1, "PBEsol": -1.16}, "initial-state_part_in_r²SCAN_eV": 0.42, "final-state_part_in_r²SCAN_eV": -1.54}], "in_r²SCAN": {"bader_charge_without_and_with_the_hole_e": [-0.47, 0.1], "species'_gain_of_bader_electrons_with_the_hole": 0.27, "correction_for_the_hole's_images_already_included_eV": 2.73}}, {"line": "I 3d5/2", "atom": "I3", "which_is": "I in SiH2I2, bonded to Si, and to In of the surface", "atoms_like_it_with_itself": 1, "bond_lengths_ang": {"Si": [2.55], "surface In": [3.16]}, "height_over_the_clean_face's_outermost_heavy_atom_ang": 0.9, "binding_energy_eV": {"r²SCAN": 626.27, "HSE06": 626.34, "PBEsol": 626.2}, "shifts": [{"from": "free SiH2I2's I bonded to Si", "eV": {"r²SCAN": -0.36, "HSE06": -0.3, "PBEsol": -0.45}, "initial-state_part_in_r²SCAN_eV": 1.14, "final-state_part_in_r²SCAN_eV": -1.5}], "in_r²SCAN": {"bader_charge_without_and_with_the_hole_e": [-0.46, 0.11], "species'_gain_of_bader_electrons_with_the_hole": 0.28, "correction_for_the_hole's_images_already_included_eV": 2.83}}, {"line": "O 1s", "atom": "O4", "which_is": "surface O bonded to 3 Zn, and to Si of the species", "atoms_like_it_with_itself": 1, "bond_lengths_ang": {"Zn": [2.04, 2.1, 2.16], "species Si": [1.67]}, "height_over_the_clean_face's_outermost_heavy_atom_ang": -1.5, "binding_energy_eV": {"r²SCAN": 537.64, "HSE06": 537.65, "PBEsol": 537.64}, "shifts": [{"from": "the substrate's own line", "eV": {"r²SCAN": 1.6, "HSE06": 1.6, "PBEsol": 1.55}, "initial-state_part_in_r²SCAN_eV": 1.38, "final-state_part_in_r²SCAN_eV": 0.22}], "in_r²SCAN": {"bader_charge_without_and_with_the_hole_e": [-1.48, -0.91], "correction_for_the_hole's_images_already_included_eV": 2.65}}, {"line": "In 3d5/2", "atom": "In5", "which_is": "surface In bonded to 4 O, and to I of the species", "atoms_like_it_with_itself": 1, "bond_lengths_ang": {"O": [1.98, 2.01, 2.09, 2.37], "species I": [3.16]}, "height_over_the_clean_face's_outermost_heavy_atom_ang": -1.1, "binding_energy_eV": {"r²SCAN": 450.0, "HSE06": 450.07, "PBEsol": 449.89}, "shifts": [{"from": "the substrate's own line", "eV": {"r²SCAN": -0.38, "HSE06": -0.43, "PBEsol": -0.3}, "initial-state_part_in_r²SCAN_eV": -0.39, "final-state_part_in_r²SCAN_eV": 0.01}], "in_r²SCAN": {"bader_charge_without_and_with_the_hole_e": [1.79, 2.19], "correction_for_the_hole's_images_already_included_eV": 2.63}}, {"line": "Ga 2p3/2", "atom": "Ga6", "which_is": "surface Ga bonded to 4 O, and to I of the species", "atoms_like_it_with_itself": 1, "bond_lengths_ang": {"O": [1.83, 1.86, 1.87, 2.07], "species I": [2.87]}, "height_over_the_clean_face's_outermost_heavy_atom_ang": -1.8, "binding_energy_eV": {"r²SCAN": 1122.86, "HSE06": 1122.99, "PBEsol": 1122.62}, "shifts": [{"from": "the substrate's own line", "eV": {"r²SCAN": -0.16, "HSE06": -0.16, "PBEsol": -0.13}, "initial-state_part_in_r²SCAN_eV": -0.2, "final-state_part_in_r²SCAN_eV": 0.04}], "in_r²SCAN": {"bader_charge_without_and_with_the_hole_e": [1.8, 2.11], "correction_for_the_hole's_images_already_included_eV": 2.6}}, {"line": "Zn 2p3/2", "atom": "Zn7", "which_is": "surface Zn bonded to H and 3 O", "atoms_like_it_with_itself": 1, "bond_lengths_ang": {"H": [1.68], "O": [1.82, 1.97, 2.16]}, "height_over_the_clean_face's_outermost_heavy_atom_ang": -1.1, "binding_energy_eV": {"r²SCAN": 1028.43, "HSE06": 1028.6, "PBEsol": 1028.25}, "shifts": [{"from": "the substrate's own line", "eV": {"r²SCAN": 1.27, "HSE06": 1.3, "PBEsol": 1.25}, "initial-state_part_in_r²SCAN_eV": 1.34, "final-state_part_in_r²SCAN_eV": -0.07}], "in_r²SCAN": {"bader_charge_without_and_with_the_hole_e": [1.22, 1.77], "correction_for_the_hole's_images_already_included_eV": 2.65}}], "agreement_of_the_functionals": {"shifts_whose_sign_they_agree_on": 6, "shifts_whose_sign_they_disagree_on": 0, "other_shifts_within_0.1_eV_of_zero_in_one_or_more": 1, "their_mean_span": "0.10 eV, or 15% of the shifts' mean size"}, "clean_face's_top_atoms'_binding_energies_in_r²SCAN_eV": ["Ga bonded to 4 O, 2.5 Å deep: 1122.68", "Ga bonded to 4 O, 1.2 Å deep: 1123.17", "Zn bonded to 3 O, 3.0 Å deep: 1027.48", "Zn bonded to 3 O, 1.9 Å deep: 1028.13", "O bonded to Ga and In, 0.0 Å deep: 535.19", "In bonded to 4 O, 1.1 Å deep: 450.23", "O bonded to 2 Ga and Zn, 3.1 Å deep: 536.43", "O bonded to Zn and 2 Ga, 0.9 Å deep: 537.14", "O bonded to Ga, Zn and In, 2.0 Å deep: 536.06", "O bonded to Ga, Zn and In, 2.1 Å deep: 536.50", "O bonded to 3 Ga, 2.8 Å deep: 535.98", "O bonded to 3 Ga, 1.5 Å deep: 537.15", "O bonded to 2 Ga, 0.4 Å deep: 535.70"], "structure": {"about": "In Å, with z along the outward normal. The atoms with lines are numbered, and the rest of the species and the slab's nearest atoms follow.", "cell_ang": [[10.829, 0.0, 0.0], [0.318, 10.751, 0.0], [0.0, 0.0, 23.0]], "atoms": ["Si1 0.00 0.00 0.00", "I2 2.30 1.31 -0.41", "I3 -1.13 2.13 0.84", "O4 -0.15 -0.37 -1.62", "In5 -0.54 4.48 -1.19", "Ga6 4.22 -0.26 -1.84", "Zn7 -2.19 -0.95 -1.19", "H 0.62 -0.90 0.99", "H -1.48 -0.64 0.30", "O -3.19 -2.46 -1.05", "O 4.66 -1.41 -0.49", "O 4.85 1.40 -2.38", "O 3.06 -0.82 -3.20", "O -2.87 0.37 -2.50", "O 1.38 4.94 -1.02", "O -1.97 5.38 -0.11", "Zn -1.04 1.19 -2.59", "O 5.64 -1.31 -2.92", "O -0.98 3.05 -2.66", "Zn 1.21 -0.56 -3.22", "O -1.35 6.07 -2.75", "Ga 5.81 -2.43 -1.44", "O 0.14 0.97 -4.12", "Ga 4.34 -1.69 -4.31", "Ga -2.56 6.50 -1.36", "Ga 2.20 4.83 -2.59", "Zn 6.64 1.75 -2.00", "O 0.42 -1.88 -4.46", "Ga -3.51 -0.04 -4.29", "O 7.03 3.57 -2.04", "In -2.65 3.66 -3.88", "In 3.91 2.71 -3.78"]}, "run_times": ["the ground state of a slab in VASP, in PBEsol and then r²SCAN and then HSE06, with its answer to a field (98 atoms): 1,803 s on 16 vCPUs (AMD EPYC).", "a core hole of a slab in VASP, in PBEsol and then r²SCAN and then HSE06, 7 runs (98 atoms): 768 to 1,556 s each on 16 vCPUs (AMD EPYC, Intel Xeon)."]}